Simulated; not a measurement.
{"formula": "AgPdP2O7", "space_group": "C2", "property": "refractive index and optical absorption", "method": {"name": "r²SCAN by independent particles, moved to HSE06's gap, without excitons, local fields, phonons or spin–orbit coupling", "program": "dft", "known_error": "We have no test on magnets, and in our tests on 54 other crystals with direct gaps over 1.2 eV, it missed the refractive index measured below the gap by 3% on average."}, "notes": ["The onsets share the error of HSE06's gap. In our one test on a magnet of a 4d or 5d metal HSE06's gap was about 2 eV wider than the measured one, and in 44 magnetic insulators of 3d metals it missed by 0.7 eV on average.", "The remaining notes are on the crystal's structure and ground state.", "r²SCAN can choose the wrong magnetic order, or give one to a crystal that really has none."], "caution": "Some of these results are doubtful; see the notes after them.", "structure": {"cell": {"a": 6.896, "b": 8.82, "c": 4.496, "beta": 104.25}, "sites": [["Ag", "2a", 0, 0, 0], ["Pd", "2a", 0, 0.3873, 0], ["P", "4c", 0.2039, 0.7105, 0.4167], ["O", "2b", 0, 0.7585, 0.5], ["O", "4c", 0.1361, 0.2023, 0.2756], ["O", "4c", 0.1861, 0.5582, 0.2613], ["O", "4c", 0.2418, 0.8448, 0.2242]], "relaxed_in": "r²SCAN", "starting_structure": "a calculated one from the Open Quantum Materials Database"}, "values": {"refractive_index_at_long_wavelengths": 2.99, "electronic_permittivity": 8.93, "refractive_index_at_589_nm": 1.94, "refractive_index_at_589_nm_by_polarisation": {"at 42° from c": 1.92, "along b": 2.07, "at 27° from a": 2.04}, "birefringence_at_long_wavelengths": 2.044, "birefringence_at_589_nm": 0.148, "abbe_number": null, "onset_of_direct_absorption_at_1_per_μm_eV": 0.91, "onset_above_band_gap_eV": 0.04, "onset_of_direct_absorption_at_10_per_μm_eV": 0.91, "direct_absorption_at_589_nm_per_μm": 19, "efficiency_of_an_ideal_solar_cell_0.5_μm_thick_by_direct_absorption_percent": 27.6}, "ground_state": {"method": "r²SCAN", "program": "dft", "energy_above_hull_meV_per_atom": 40, "magnetic_order": "antiferromagnetic"}, "notes_on_the_results": {"notes": ["Every transition is moved up by 0.60 eV, which makes the least direct gap 0.91 eV, as in HSE06. The band gap in HSE06 is 0.86 eV, and without phonons nothing is absorbed between the two.", "The transition across r²SCAN's least direct gap is weak: its Kane energy 2|p|²/m is 0.16 eV, as a mean over polarisations. No transition at that point up to 3.0 eV higher has a mean Kane energy of 1 eV. But absorption is strong just above that gap, so the transition across the least direct gap doesn't describe the edge.", "Up to 8 eV, the mean ε₂, smoothed by 0.1 eV, has peaks of 20 at 1.0 eV, 3.1 at 2.1 eV, 3.1 at 2.5 eV and 1.0 at 7.3 eV.", "Light of 589 nm lies above the direct gap, so the index there is the real part of a complex one, which we haven't tested and which can change fast with the wavelength. The mean index doesn't rise from 656 nm to 486, where it is 1.89 and 1.85, so it has no Abbe number.", "Sunlight (AM1.5G) offers 52.1 mA/cm² above the band gap of 0.86 eV, of which a film 500 nm thick on a mirror, with no reflection at its front, absorbs 52.1. With only the radiative loss of a perfect absorber with that gap, a film's efficiency would be 27.6%. That is as uncertain as the absorption near the edge.", "The shift exceeds the gap that it corrects, so the strength of the absorption near the edge is uncertain. Where that absorption is strong, the index is uncertain too, even at long wavelengths. In a magnet one shift for all transitions is crude, and those within an ion's own shell, which colour many such crystals, are missing.", "HSE06 can hold up moments and open a false gap in a compound of a 4d or 5d metal that is really a metal, as many ruthenates and molybdates are.", "The remaining notes are on the crystal's structure and ground state.", "Without a U, the gap in r²SCAN of a compound with moments on an open d shell can be several times too narrow."]}, "run_times": {"this_property": ["HSE06 single point with band energies, 3 runs (22 atoms, 30 k-points, spin-polarised): from 1.7 min (bands at 6 k-points) to 2.2 min (bands at 14 k-points) on 16 vCPUs (AMD EPYC), summing to 6.1 min.", "PBEsol+U single point, 2 runs (22 atoms, 12 k-points, spin-polarised): 12 to 13 s each on 4 vCPUs (AMD EPYC).", "PBEsol+U search for the lowest filling of the orbitals (22 atoms, 12 k-points, spin-polarised, light settings): 15 s on 4 vCPUs (AMD EPYC).", "HSE06 single point with band energies (22 atoms, 30 k-points, bands at 6 k-points, spin-polarised): 6.9 min on 16 vCPUs (AMD EPYC).", "r²SCAN single point with independent-particle optics, 2 runs (22 atoms, 360 k-points, spin-polarised): 80 s (1 k-point for the optics, 36 empty bands) and 37 min (71 empty bands, k·p interpolation between the k-points) on 16 vCPUs (AMD EPYC).", "Together these used 14 vCPU-hours."]}}